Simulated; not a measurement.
{"material": "ZrRu3C", "space_group": "Pm-3m (221)", "method": "Plane-wave PAW DFT in our DFT code, on a perfect, fully ordered crystal, which may really be disordered, or stable only at another pressure or temperature. The main method, r²SCAN, relaxed it at 0 K within its space group, and searched its primitive cell for a lower electronic or magnetic state. Its Fermi surface is in r²SCAN, PBEsol, LAK (the meta-GGA of Lebeda, Aschebrock and Kümmel), HSE06 and r²SCAN with spin–orbit coupling, all from that structure and any moments, with no further search. Spin–orbit coupling is left out unless it's named. The interpolated bands were cut into sheets at a row of energies, for a thermal mean at 295 K, and Chambers's formula was summed over the electrons' semiclassical orbits on them, without magnetic breakdown. Except in any section on phonons, the scattering isn't calculated. Every state is assumed to have either the same mean free path λ or the same relaxation time, whose size then cancels from the weak-field Hall coefficient.", "definitions": "The Hall tensor R is that of E = (R B) × J, and is negative for electrons. Its mean is a third of its trace. The Hall density is 1/|eR|, from that mean, and counts the carriers only for a single round pocket. ρλ is the resistivity times an equal path, and its mean is that of the mean conductivity. The Hall mobility is the size of the mean R over the mean resistivity, so in an anisotropic metal it mixes directions. It's left out where the anisotropy is extreme, or puts it above the mobility for every choice of axes. The ballistic conductance is per area of the named plane. x lies along a, y in the plane of a and b, and z at right angles to both.", "tests": "Our tests, as shares of a Hall tensor's largest component (or of 0.5e-10 m³/C, if that is more), for assumed scattering: in the main method, finer meshes and sheets moved about 4,000 metals' tensors at 0 K by a median 0.3%, about one in 100 by over 10%, and the worst by 56%. Our own sum over the triangles stands in for the orbits where the usual sheets failed, where ρλ differs over tenfold between directions, or where the tensors at 0 and 295 K lie very far apart. In PBEsol, VASP with BoltzTraP2 repeated 131 cells of up to 8 atoms within a median 2.5% for equal paths and 5% for equal times, though a tenth were over about 20% off, and the worst 73%. The finer settings moved the mean transverse magnetoresistance at 100 T nm by a median 0.3% of itself and up to 20%, where it's over 0.001%. HSE06's k-mesh is twice as coarse as the others', and neither it nor the phonons' meshes were tested.", "lab_check": "Our Hall coefficients missed their lab check, which was fixed beforehand for equal paths. In 15 nonmagnetic compounds at room temperature, two of them silicides and none an aluminide, the main method's differed from the measured ones by a median 59%, with one sign wrong, and 5 of 14 elements' signs were wrong too. For equal times the compounds' differed by 57%, with no sign wrong. With the phonons' own scattering they differed by 39%, with no sign wrong, in the 14 that gave a value. Most of the measurements are of films or were read off figures, and three doubtful ones were left out. Other studies of three of our worst misses, which we looked for only afterwards, differ from those used by up to tenfold and lie nearer to ours, so these figures may overstate our errors up to twofold.", "doubts": ["Some of these results are doubtful; see the notes after them."], "with_the_phonons'_scattering": {"method": "The linearised Boltzmann equation was solved at 295 K, at each functional's own 0 K lattice and without spin–orbit coupling, with harmonic phonons and their couplings from density-functional perturbation theory. It leaves out thermal expansion, anharmonicity, defects and all other scattering. The mean free path is ρλ over the resistivity, averaged over three axes.", "by_method": {"r²SCAN": {"Hall_coefficient_1e-10_m3_C": 11.2, "resistivity_uohm_cm": 11.4, "mean_free_path_nm": 14.4, "Hall_mobility_cm2_V_s": 98.0, "cell_lengths_A": [4.072, 4.072, 4.072]}}, "the_resistivity's_lab_check": "This method missed its lab check. At room temperature the main method differed from the measured phonon-limited resistivities of 10 compounds by a factor of 1.6 on average (7 too low). Studies of one compound can differ by 70%. It differed from 16 less certain values, most of which include defects' resistance, by a factor of 1.9 on average (15 too low)."}, "Hall_coefficient_at_295_K_for_assumed_scattering_1e-10_m3_C": {"r²SCAN": {"equal_mean_free_paths": -0.242, "equal_relaxation_times": 2.04}, "PBEsol": {"equal_mean_free_paths": -0.186, "equal_relaxation_times": 2.04}, "LAK": {"equal_mean_free_paths": -0.36, "equal_relaxation_times": 1.82}, "HSE06": {"equal_mean_free_paths": -0.286, "equal_relaxation_times": 1.91}, "r²SCAN with spin–orbit coupling": {"equal_mean_free_paths": -0.257, "equal_relaxation_times": 1.99}}, "its_mean_for_equal_paths": {"sign": "All 5 methods with a value have it negative, though they share that assumption.", "range_across_methods_1e-10_m3_C": 0.174, "as_percent_of_their_mean_size": 65.0, "equal_times_give_the_opposite_sign_in": ["r²SCAN", "PBEsol", "LAK", "HSE06", "r²SCAN with spin–orbit coupling"]}, "by_band_in_r²SCAN_for_equal_paths": {"about": "The bands near the Fermi level, upwards in energy, but for those with next to no part. Two that a screw axis sticks together on a face of the zone count as one.", "bands": [{"percent_of_the_conductivity": 2.7, "part_of_the_mean_Hall_coefficient_1e-10_m3_C": 0.479}, {"percent_of_the_conductivity": 2.8, "part_of_the_mean_Hall_coefficient_1e-10_m3_C": 0.491}, {"percent_of_the_conductivity": 41.4, "part_of_the_mean_Hall_coefficient_1e-10_m3_C": 2.53}, {"percent_of_the_conductivity": 53.0, "part_of_the_mean_Hall_coefficient_1e-10_m3_C": -3.74}]}, "magnetoresistance": {"about": "The rise of the resistivity in a field, in % and to no finer than 0.001, for equal paths. It depends only on the field times the path. A mean is over fields and currents along x, y and z. These values have no lab check.", "transverse_mean": {"r²SCAN": {"100 T nm": 0.37, "1000 T nm": 24.0}, "PBEsol": {"100 T nm": 0.38, "1000 T nm": 24.0}, "LAK": {"100 T nm": 0.37, "1000 T nm": 24.0}, "HSE06": {"100 T nm": 0.35, "1000 T nm": 26.0}, "r²SCAN with spin–orbit coupling": {"100 T nm": 0.37, "1000 T nm": 24.0}}, "longitudinal_mean": {"r²SCAN": {"100 T nm": 0.027, "1000 T nm": 0.87}, "PBEsol": {"100 T nm": 0.03, "1000 T nm": 0.95}, "LAK": {"100 T nm": 0.025, "1000 T nm": 0.81}, "HSE06": {"100 T nm": 0.017, "1000 T nm": 0.51}, "r²SCAN with spin–orbit coupling": {"100 T nm": 0.027, "1000 T nm": 0.88}}}, "Fermi_surface": {"r²SCAN": {"rho_lambda_1e-16_ohm_m2": 16.5, "mean_speed_1e5_m_s": 5.86, "ballistic_conductance_1e15_S_m2": {"(001)": 0.479, "(110)": 0.44, "(111)": 0.451}}, "PBEsol": {"rho_lambda_1e-16_ohm_m2": 15.8, "mean_speed_1e5_m_s": 5.72, "ballistic_conductance_1e15_S_m2": {"(001)": 0.499, "(110)": 0.459, "(111)": 0.47}}, "LAK": {"rho_lambda_1e-16_ohm_m2": 17.1, "mean_speed_1e5_m_s": 5.76, "ballistic_conductance_1e15_S_m2": {"(001)": 0.459, "(110)": 0.423, "(111)": 0.433}}, "HSE06": {"rho_lambda_1e-16_ohm_m2": 19.5, "mean_speed_1e5_m_s": 6.67, "ballistic_conductance_1e15_S_m2": {"(001)": 0.401, "(110)": 0.373, "(111)": 0.381}}, "r²SCAN with spin–orbit coupling": {"rho_lambda_1e-16_ohm_m2": 16.5, "mean_speed_1e5_m_s": 5.82, "ballistic_conductance_1e15_S_m2": {"(001)": 0.478, "(110)": 0.44, "(111)": 0.45}}}, "at_0_K": {"Hall_coefficient_1e-10_m3_C": {"r²SCAN": {"equal_mean_free_paths": -0.244, "equal_relaxation_times": 2.04}}, "largest_change_of_a_component_with_finer_meshes_and_sheets_in_r²SCAN": {"equal_mean_free_paths": {"1e-10_m3_C": 0.002, "percent_of_the_largest_component": 0.6}, "equal_relaxation_times": {"1e-10_m3_C": 0.012, "percent_of_the_largest_component": 0.6}}}, "copper_calculated_likewise": {"Hall_coefficient_at_295_K_1e-10_m3_C": {"with_the_phonons'_scattering": {"r²SCAN": -0.399, "PBEsol": -0.389, "RPBE": -0.477}, "equal_mean_free_paths": {"r²SCAN": -0.357, "PBEsol": -0.358, "LAK": -0.35, "HSE06": -0.375}, "equal_relaxation_times": {"r²SCAN": -0.452, "PBEsol": -0.453, "LAK": -0.444, "HSE06": -0.472}}, "transverse_magnetoresistance_at_100_T_nm_percent": {"r²SCAN": 0.027, "PBEsol": 0.027, "LAK": 0.027, "HSE06": 0.028}}, "structure_in_r²SCAN": {"conventional_cell": {"lengths_A": [4.072, 4.072, 4.072], "angles_deg": [90.0, 90.0, 90.0]}, "primitive_vectors_A": [[4.072, 0.0, 0.0], [0.0, 4.072, 0.0], [0.0, 0.0, 4.072]], "fractional_sites": [["Zr", 0.0, 0.0, 0.0], ["Ru", 0.0, 0.5, 0.5], ["Ru", 0.5, 0.0, 0.5], ["Ru", 0.5, 0.5, 0.0], ["C", 0.5, 0.5, 0.5]]}, "notes_on_the_results": {"doubts": ["In HSE06 the program warned of a possible lower state, with a gap or unpaired spins, though true metals can get that warning too. None was searched for.", "The mean Hall coefficient's sign depends on the scattering: r²SCAN's for equal paths is the opposite of that for equal times and the phonons' own scattering in r²SCAN, and so may be wrong.", "In r²SCAN its bands' parts of the mean Hall coefficient for equal paths nearly cancel, so unequal scattering could change even its sign."]}, "run_times": ["r²SCAN relaxation of the crystal, with a search for lower electronic states, in our DFT code (5 atoms): 40 s on 32 vCPUs (Intel Xeon).", "r²SCAN Fermi sheets at 295 K, with their orbits in a magnetic field, in our DFT code (5 atoms): 21 s on 16 vCPUs (Intel Xeon).", "r²SCAN Fermi sheets at 0 K, with their orbits in a magnetic field, in our DFT code, 2 runs (5 atoms): 5 to 9 s each on 16 vCPUs (AMD EPYC).", "PBEsol Fermi sheets at 295 K, with their orbits in a magnetic field, in our DFT code (5 atoms): 12 s on 16 vCPUs (Intel Xeon).", "LAK Fermi sheets at 295 K, with their orbits in a magnetic field, in our DFT code (5 atoms): 18 s on 16 vCPUs (Intel Xeon).", "HSE06 Fermi sheets at 295 K, with their orbits in a magnetic field, in our DFT code (5 atoms): 29 s on 16 vCPUs (Intel Xeon).", "r²SCAN with spin–orbit coupling Fermi sheets at 295 K, with their orbits in a magnetic field, in our DFT code (5 atoms): 24 s on 16 vCPUs (AMD EPYC).", "r²SCAN phonons and their Hall coefficient, in our DFT code (5 atoms): 813 s on 32 vCPUs (AMD EPYC)."]}